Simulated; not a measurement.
{"formula": "Ni0.733Rh0.267Al", "space_group": "Pm-3m", "property": "random alloy", "of": {"alloy": "Ni1-xRhxAl", "x": 0.267}, "method": {"name": "r²SCAN on a special quasirandom cell of 60 atoms, at 0 K and without the entropy of mixing", "program": "The DFT code, and icet 4.0 for the arrangement", "known_error": "We have no test on such alloys, and in our tests on eight alloys of two metals, the mixing energy missed the measured or fitted one by 17 meV per atom on average, and by 48 in Cu–Au."}, "notes": ["Neither end member was found to have moments, and the cell was calculated without spin.", "The distances are means over each shared site's 8 nearest atoms.", "The formation energy is relative to ferromagnetic fcc Ni, fcc Rh and fcc Al.", "Our list of phases has no other structure of this formula, so none was compared."], "structure": {"cell": {"a": 2.9}, "sites": [[{"Ni": 0.733, "Rh": 0.267}, "1a", 0, 0, 0], ["Al", "1b", 0.5, 0.5, 0.5]], "relaxed_in": "r²SCAN", "starting_structure": "one between the relaxed NiAl and RhAl, both begun in the structure of NiAl, which is a measured one from the Crystallography Open Database"}, "values": {"mixing_energy_meV_per_atom": 26.2, "interaction_parameter_eV_per_shared_site": 0.268, "formation_energy_eV_per_atom": -0.781, "density_g_per_cm3": 6.63, "volume_Å3_per_atom": 12.2, "volume_above_vegards_law_percent": 0.7, "mean_nearest_neighbour_distances_Å": {"Ni–Al": 2.5, "Rh–Al": 2.54}}, "ground_state": {"method": "r²SCAN", "program": "dft", "energy_above_hull_meV_per_atom": 26}, "notes_on_the_results": {"notes": ["The mixing energy takes the end members on the cell's own k-points, and would be 26.2 meV per atom with them on their usual meshes. In our tests on small cells of metals, the k-points left errors of up to 4 meV per atom in the mixing energy.", "The structure is the supercell's average, in NiAl's symmetry, and the atoms lie up to 0.09 Å from its sites. A learned potential took the relaxation's first steps, and DFT finished it."]}, "run_times": {"this_property": ["r²SCAN single point, 10 runs (2 atoms): from 3 s (500 k-points, spin-polarised) to 31 s (4,200 k-points) on 4 vCPUs, summing to 89 s.", "r²SCAN single point (60 atoms, 140 k-points): 2.9 min on 16 vCPUs (AMD EPYC).", "r²SCAN relaxation, 4 runs (2 atoms): from 4 s (3,456 k-points, 5 steps) to 7 s (8,788 k-points, 3 steps) on 4 vCPUs, summing to 23 s.", "r²SCAN relaxation (60 atoms, 60 k-points, 4 steps): 3.1 min on 16 vCPUs (AMD EPYC).", "r²SCAN single point with band energies, 2 runs (2 atoms, bands at 288 k-points): 3 s (2,048 k-points) and 6 s (13×13×13 k-mesh) on 4 vCPUs.", "The learned potential PET-MAD, first guess at the structure, which DFT may not use (2 atoms): 13 s on 4 vCPUs (AMD EPYC).", "The learned potential PET-MAD, relaxations of the shaken end members, with the choice of their supercell (60 atoms): 31 s on 4 vCPUs (AMD EPYC).", "icet and the learned potential PET-MAD, search for a special quasirandom structure, and its relaxation to start DFT from (60 atoms): 33 s on 4 vCPUs (AMD EPYC).", "Together these used 1.8 vCPU-hours.", "Its runs, timed or not, include those on its pure end members."]}}